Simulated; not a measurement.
{"formula": "NaLi3Si6", "space_group": "Pnma", "property": "band gap under pressure", "method": {"name": "r²SCAN, from cells of slightly less and more volume with the shape and atoms relaxed, at 0 K", "program": "dft", "known_error": "In our tests of r²SCAN on nine mostly stiff crystals without moments, the gap's dE/d ln V was on average 1.0 eV from the measured one and its dE/dP 7 meV per GPa, though a soft crystal's error per GPa can be many times that."}, "caution": "Some of these results are doubtful; see the notes after them.", "values": {"gap_slope_with_pressure_meV_per_GPa": -19.6, "gap_slope_with_log_volume_eV": 1.03, "least_direct_gap_slope_with_log_volume_eV": 0.81, "hydrostatic_bulk_modulus_GPa": 52.8}, "structure": {"cell": {"a": 17.921, "b": 3.793, "c": 10.296}, "sites": [["Na", "4c", 0.0762, 0.25, 0.2494], ["Li", "4c", 0.028, 0.25, 0.5915], ["Li", "4c", 0.1873, 0.25, 0.9365], ["Li", "4c", 0.4323, 0.25, 0.5145], ["Si", "4c", 0.0547, 0.25, 0.8334], ["Si", "4c", 0.1959, 0.25, 0.4758], ["Si", "4c", 0.2488, 0.25, 0.2576], ["Si", "4c", 0.2944, 0.25, 0.64], ["Si", "4c", 0.3822, 0.25, 0.0039], ["Si", "4c", 0.3829, 0.25, 0.2416]], "relaxed_in": "r²SCAN", "starting_structure": "a calculated one from the Materials Project"}, "ground_state": {"method": "r²SCAN", "program": "dft", "energy_above_hull_meV_per_atom": 0, "band_gap_eV": 0.27, "magnetic_order": "none"}, "notes_on_the_results": {"notes": ["With 1% less and more volume (steps of 0.01 in ln V), and the shape and atoms relaxed, the pressure changes by +0.54 and −0.52 GPa, which is a bulk modulus of 52.8 GPa. Each 1% of volume changes a by 0.42%, b by 0.23% and c by 0.35%.", "The r²SCAN gap changes by −11 meV when squeezed and by +10 meV when stretched, so dE/d ln V is 1.03 eV and dE/dP is −19.6 meV per GPa.", "The least direct gap changes by −9 meV when squeezed and by +8 meV when stretched, so its dE/d ln V is 0.81 eV and its dE/dP is −15.4 meV per GPa.", "A slope of under 1 eV in the volume is within the method's error, so even its sign is unsure.", "The remaining notes are on the crystal's structure and ground state.", "In r²SCAN, a gap as narrow as this crystal's is often half the real one, or less."]}, "run_times": {"this_property": ["r²SCAN relaxation in a fixed cell, 6 runs (40 atoms, 60 k-points): from 16 s (2 steps) to 38 s (5 steps) on 16 vCPUs (AMD EPYC), summing to 2.7 min.", "r²SCAN single point with band energies, 3 runs (40 atoms, 32 k-points, bands at 47 k-points): 17 to 28 s each on 16 vCPUs (AMD EPYC), summing to 64 s.", "Together these used 61 vCPU-minutes."]}}